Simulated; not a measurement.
{"material": "amorphous SiO₂/largely crystalline HfO₂ with an oxide layer of 75% Ge and 25% Ca", "family": "dipole layers between amorphous silica and largely crystalline hafnia", "design": {"dopant": "Ge", "codopant": "Ca", "share": 25}, "added_cations_1e14_per_cm2": {"Ca": 1.81, "Ge": 5.44}, "method": "Learned potentials made this structure. NEP89 quenched the two films, and PET-MAD relaxed them, and then, with every mass set to 25 u, melted the middle of the stack at 5000 K, held it at 3200 K for 4.5 ps, cooled it to 1400 K in 9 ps and then to 100 K, and relaxed it. r²SCAN at 500 eV (PAW, Γ point, dipole correction) then relaxed it for up to 12 steps, towards 0.12 eV/Å. Atoms tagged 0 stayed where the potentials put them, and those tagged 2 moved as one body. The undoped stacks' and crystalline oxides' values were calculated beforehand in the DFT code, with the same PAW files. A threshold shift is the vacuum step of a blank, which is the same stack with a layer of HfO₂, less this stack's.", "check_against_measurements": "This method missed its check: for six elements, differences between mean shifts were 0.32 V off, where 0.25 was allowed and predicting no change gives 0.44. That supports a large change's direction, and not its size. The other quantities are unchecked. No measured shift was compared for Ca. No measured shift was compared for Ge.", "limits": "There is no silicon channel, gate metal or fixed charge, and the layer was put at the interface by hand. The potentials have no explicit long-range electrostatics. PET-MAD's energies favour large dipoles more than r²SCAN's do, so it probably exaggerates differences between layers. The slab's free faces can set its gap. The melt's height is fixed by an assumed volume for each oxide, which the added thickness mostly repeats.", "note": "This is one small glass. Its step scatters from glass to glass by 0.6 to 1.2 V, depending on the layer, so only the mean of many is a prediction. A state's shares are as the DFT code divides it among the atoms, and another division would give other shares.", "zero_of_the_shifts": "The blank only adds HfO₂ to HfO₂, which should shift nothing, yet its vacuum step lies 0.26 ± 0.05 V from that of the stack with no layer, for an unknown cause. So the zero of these shifts is unsure by about that much, and those from the blank were mostly more negative than the measured ones. This layer's mean shift is negative from the blank and positive from the stack with no layer, so the calculation doesn't show which way it moves a threshold.", "threshold_shift_of_all_cells_V": {"mean": -0.26, "standard_error": 0.087, "cells": 128, "mean_from_the_stack_with_no_layer": 0.005}, "r2SCAN": {"vacuum_step_hafnia_less_silica_eV": -3.923, "slab_gap_eV": 2.418, "highest_filled_state_shares": {"O": 0.95, "Si": 0.04, "Hf": 0.0, "Ca": 0.0, "Ge": 0.0}, "lowest_empty_state_shares": {"O": 0.39, "Si": 0.0, "Hf": 0.6, "Ca": 0.0, "Ge": 0.0}, "threshold_shift_V": 3.175, "largest_force_left_eV_per_angstrom": 0.078, "dopants": {"Ca": {"effective_coordination_number": 4.41, "oxygen_bond_angstrom": 2.334, "share_of_its_oxygens_on_Si": 0.22, "share_of_its_oxygens_on_Hf": 0.22}, "Ge": {"effective_coordination_number": 3.79, "oxygen_bond_angstrom": 1.757, "share_of_its_oxygens_on_Si": 0.05, "share_of_its_oxygens_on_Hf": 0.6}}, "Si_O_Si_bridges": 47, "oxygens_on_one_Si": 3, "O_O_bonds": 0}, "structure_from_the_learned_potentials": {"cell_angstrom": [10.5, 10.5, 29.0], "elements": "O Si Si O Si Si O O O O O O O O Si Si O Si O O Si O Si O O O O O O O O O Si Si Si Si O Si O O O O O O O O O Si Si Si O O Si O Si Si Si O O Si O Si O O O O O O O O Si O O O O Hf O Hf Hf O O Hf O O Hf O O O O O O O O O Hf O O O O Hf Hf O Hf Hf Hf O O Hf O Hf O O Hf Hf Hf O Hf O Hf Hf O Hf O O O O O O O O O O O O Hf O O Hf O O Hf Hf O O O O O Ca O Ge Ge O O O Ge O Ge Ge O Ca O O O O O Ge", "tags": "0011110101001001111010101000011110000011100111111000010001011110000010012121122121112112222211121212122112222122222112121111111221211112222112121111111111111111111111", "positions_angstrom": [[3.792, 8.636, 7.688], [7.759, 6.128, 5.956], [9.659, 1.422, 9.574], [5.61, 9.223, 12.29], [0.034, 8.8, 9.023], [2.123, 9.423, 11.095], [2.529, 9.743, 5.759], [4.244, 5.169, 9.898], [0.84, 8.974, 7.563], [9.618, 7.426, 8.987], [9.82, 1.981, 8.091], [0.315, 0.647, 6.071], [1.097, 8.545, 10.217], [5.934, 2.507, 5.665], [5.158, 8.145, 8.43], [6.001, 0.288, 11.92], [8.611, 3.401, 11.932], [3.206, 1.113, 9.122], [4.737, 1.316, 12.199], [5.305, 6.587, 8.047], [1.408, 1.109, 13.161], [7.894, 6.068, 7.566], [5.113, 5.1, 11.286], [7.062, 10.428, 5.619], [6.214, 3.039, 9.798], [6.581, 5.103, 5.507], [7.075, 1.338, 7.817], [5.059, 8.904, 5.382], [7.426, 7.683, 5.546], [5.064, 8.268, 10.0], [3.138, 8.43, 11.858], [6.216, 0.396, 10.296], [7.672, 3.66, 10.464], [0.003, 4.905, 6.094], [1.467, 10.311, 6.844], [2.9, 5.617, 5.888], [6.392, 8.9, 7.687], [5.436, 4.038, 5.973], [4.344, 3.914, 12.107], [4.931, 6.556, 12.007], [8.249, 2.024, 10.027], [0.161, 3.307, 5.941], [8.515, 2.015, 5.768], [6.701, 4.815, 11.281], [1.3, 10.349, 12.15], [0.173, 2.219, 10.641], [3.164, 2.372, 10.176], [10.217, 3.05, 11.992], [6.132, 1.546, 9.124], [7.073, 1.446, 6.199], [10.377, 5.223, 7.693], [4.625, 1.343, 8.397], [3.629, 8.592, 6.053], [8.668, 4.752, 9.632], [6.535, 8.962, 6.048], [9.963, 1.967, 6.471], [4.356, 5.309, 8.312], [2.379, 2.291, 12.636], [9.2, 5.596, 5.373], [3.692, 2.478, 11.722], [3.028, 10.334, 10.106], [4.699, 8.09, 11.569], [9.829, 10.265, 9.446], [1.372, 5.433, 5.42], [4.016, 4.548, 5.301], [2.956, 5.472, 7.514], [5.168, 4.098, 7.588], [2.117, 0.875, 7.918], [10.45, 1.926, 13.22], [3.246, 7.139, 5.481], [9.157, 5.873, 8.546], [7.211, 0.618, 12.925], [4.256, 7.451, 23.699], [10.16, 7.214, 13.636], [0.759, 10.265, 23.654], [6.058, 10.462, 19.601], [9.836, 10.311, 15.103], [0.758, 3.645, 22.164], [4.259, 8.897, 22.177], [1.982, 4.516, 17.707], [6.01, 5.06, 21.682], [2.648, 5.139, 19.578], [4.507, 6.175, 18.806], [4.185, 9.032, 20.024], [4.257, 3.644, 22.166], [0.804, 2.134, 16.267], [9.597, 1.246, 17.896], [6.01, 10.31, 21.692], [0.757, 5.01, 23.639], [7.756, 10.264, 23.653], [7.76, 5.012, 23.639], [2.508, 5.059, 21.683], [4.452, 1.061, 19.785], [7.467, 9.111, 16.156], [2.621, 0.335, 19.633], [7.755, 2.207, 23.695], [7.494, 6.334, 19.37], [7.755, 7.451, 23.697], [2.432, 9.529, 18.05], [6.007, 6.307, 23.269], [7.977, 7.83, 17.942], [4.256, 2.205, 23.697], [0.758, 8.898, 22.179], [0.749, 2.69, 18.25], [7.784, 2.446, 18.024], [2.508, 2.53, 21.882], [9.508, 7.784, 21.887], [7.758, 8.898, 22.178], [9.506, 10.31, 21.697], [5.972, 4.962, 19.522], [6.007, 7.784, 21.886], [2.507, 10.311, 21.694], [9.507, 6.305, 23.269], [9.506, 1.063, 23.278], [2.507, 6.306, 23.269], [7.82, 9.124, 19.929], [9.282, 5.14, 19.549], [0.758, 2.207, 23.693], [9.501, 10.476, 19.578], [6.007, 1.059, 23.276], [9.909, 6.701, 18.488], [0.822, 8.127, 18.276], [6.11, 3.843, 17.719], [4.232, 3.97, 20.068], [0.783, 4.165, 19.952], [8.998, 4.785, 14.524], [7.666, 3.814, 19.954], [9.507, 2.532, 21.883], [4.262, 10.263, 23.651], [9.424, 3.783, 18.098], [4.259, 5.01, 23.639], [2.198, 7.055, 19.386], [0.675, 9.183, 20.028], [2.578, 1.724, 18.05], [3.864, 8.007, 18.335], [9.508, 5.059, 21.681], [6.006, 2.531, 21.882], [7.756, 3.646, 22.164], [2.508, 7.785, 21.887], [7.163, 7.132, 14.011], [3.043, 1.168, 16.131], [2.508, 1.061, 23.276], [0.748, 1.305, 19.784], [0.758, 7.451, 23.698], [2.075, 0.622, 14.549], [4.068, 5.422, 16.09], [2.241, 7.257, 16.868], [7.641, 2.642, 13.82], [7.762, 1.2, 19.685], [2.31, 5.58, 16.272], [9.793, 1.209, 15.994], [8.277, 2.168, 16.004], [4.425, 10.148, 16.091], [6.45, 4.393, 15.001], [5.178, 4.072, 16.145], [0.405, 4.466, 12.438], [10.466, 5.566, 13.784], [7.617, 5.84, 14.962], [1.316, 5.162, 14.956], [8.514, 8.898, 13.884], [7.764, 6.374, 16.66], [6.393, 0.852, 17.646], [5.829, 8.792, 18.072], [4.297, 2.625, 15.765], [9.586, 9.153, 17.959], [6.061, 9.96, 16.596]]}, "structure_after_r2SCAN": {"cell_angstrom": [10.5, 10.5, 29.0], "elements": "O Si Si O Si Si O O O O O O O O Si Si O Si O O Si O Si O O O O O O O O O Si Si Si Si O Si O O O O O O O O O Si Si Si O O Si O Si Si Si O O Si O Si O O O O O O O O Si O O O O Hf O Hf Hf O O Hf O O Hf O O O O O O O O O Hf O O O O Hf Hf O Hf Hf Hf O O Hf O Hf O O Hf Hf Hf O Hf O Hf Hf O Hf O O O O O O O O O O O O Hf O O Hf O O Hf Hf O O O O O Ca O Ge Ge O O O Ge O Ge Ge O Ca O O O O O Ge", "tags": "0011110101001001111010101000011110000011100111111000010001011110000010012121122121112112222211121212122112222122222112121111111221211112222112121111111111111111111111", "positions_angstrom": [[3.792, 8.636, 7.688], [7.759, 6.128, 5.956], [9.599, 1.382, 9.539], [5.541, 9.19, 12.295], [0.016, 8.782, 8.991], [2.104, 9.397, 11.025], [2.529, 9.743, 5.759], [4.209, 5.142, 9.894], [0.84, 8.974, 7.563], [9.595, 7.419, 9.001], [9.82, 1.981, 8.091], [0.315, 0.647, 6.071], [1.093, 8.502, 10.165], [5.934, 2.507, 5.665], [5.158, 8.145, 8.43], [5.958, 0.232, 11.874], [8.491, 3.33, 11.894], [3.209, 1.093, 9.107], [4.768, 1.337, 12.211], [5.305, 6.587, 8.047], [1.291, 1.06, 13.057], [7.894, 6.068, 7.566], [5.043, 5.075, 11.289], [7.062, 10.428, 5.619], [6.163, 3.02, 9.803], [6.581, 5.103, 5.507], [7.075, 1.338, 7.817], [5.059, 8.904, 5.382], [7.426, 7.683, 5.546], [5.05, 8.238, 10.008], [3.086, 8.422, 11.849], [6.168, 0.349, 10.266], [7.612, 3.656, 10.424], [0.003, 4.905, 6.094], [1.467, 10.311, 6.844], [2.9, 5.617, 5.888], [6.392, 8.9, 7.687], [5.436, 4.038, 5.973], [4.272, 3.891, 12.124], [4.832, 6.522, 12.013], [8.182, 1.982, 9.982], [0.161, 3.307, 5.941], [8.515, 2.015, 5.768], [6.633, 4.787, 11.297], [1.225, 10.333, 12.021], [0.099, 2.182, 10.615], [3.125, 2.324, 10.197], [10.088, 2.99, 11.94], [6.13, 1.531, 9.112], [7.073, 1.446, 6.199], [10.377, 5.223, 7.693], [4.625, 1.343, 8.397], [3.629, 8.592, 6.053], [8.63, 4.751, 9.638], [6.535, 8.962, 6.048], [9.963, 1.967, 6.471], [4.356, 5.309, 8.312], [2.362, 2.208, 12.674], [9.2, 5.596, 5.373], [3.654, 2.445, 11.728], [3.053, 10.298, 10.081], [4.638, 8.052, 11.555], [9.792, 10.23, 9.435], [1.372, 5.433, 5.42], [4.016, 4.548, 5.301], [2.956, 5.472, 7.514], [5.168, 4.098, 7.588], [2.117, 0.875, 7.918], [10.358, 1.879, 13.157], [3.246, 7.139, 5.481], [9.157, 5.873, 8.546], [7.187, 0.524, 12.866], [3.834, 7.304, 23.523], [9.91, 7.12, 13.639], [0.337, 10.119, 23.478], [5.659, 10.315, 19.415], [9.548, 10.129, 15.016], [0.336, 3.499, 21.988], [3.837, 8.75, 22.001], [1.621, 4.379, 17.562], [5.589, 4.914, 21.506], [2.248, 5.016, 19.41], [4.102, 6.041, 18.681], [3.77, 8.883, 19.858], [3.836, 3.498, 21.99], [0.423, 2.041, 16.114], [9.206, 1.103, 17.715], [5.588, 10.164, 21.516], [0.336, 4.864, 23.463], [7.334, 10.118, 23.477], [7.338, 4.865, 23.463], [2.087, 4.913, 21.507], [4.053, 0.901, 19.615], [7.113, 8.948, 16.024], [2.21, 0.186, 19.462], [7.334, 2.06, 23.519], [7.082, 6.17, 19.188], [7.334, 7.305, 23.522], [2.035, 9.395, 17.883], [5.585, 6.16, 23.093], [7.592, 7.679, 17.774], [3.834, 2.058, 23.521], [0.336, 8.752, 22.003], [0.344, 2.544, 18.085], [7.4, 2.282, 17.806], [2.087, 2.384, 21.706], [9.086, 7.638, 21.711], [7.336, 8.752, 22.002], [9.085, 10.164, 21.521], [5.565, 4.795, 19.338], [5.585, 7.637, 21.71], [2.086, 10.165, 21.519], [9.085, 6.159, 23.093], [9.084, 0.917, 23.102], [2.086, 6.16, 23.093], [7.399, 8.974, 19.781], [8.866, 4.988, 19.368], [0.336, 2.061, 23.518], [9.1, 10.338, 19.392], [5.586, 0.913, 23.1], [9.529, 6.554, 18.355], [0.43, 7.982, 18.097], [5.752, 3.711, 17.537], [3.822, 3.823, 19.906], [0.375, 4.011, 19.789], [8.712, 4.675, 14.399], [7.254, 3.662, 19.806], [9.085, 2.385, 21.707], [3.84, 10.116, 23.475], [9.012, 3.638, 17.935], [3.837, 4.864, 23.463], [1.795, 6.924, 19.23], [0.272, 9.026, 19.862], [2.178, 1.595, 17.929], [3.467, 7.862, 18.155], [9.087, 4.913, 21.506], [5.584, 2.385, 21.707], [7.335, 3.5, 21.988], [2.087, 7.639, 21.711], [6.914, 7.051, 13.866], [2.726, 1.049, 16.022], [2.086, 0.915, 23.101], [0.325, 1.148, 19.63], [0.336, 7.305, 23.522], [1.78, 0.467, 14.477], [3.747, 5.321, 15.986], [1.89, 7.116, 16.721], [7.251, 2.642, 13.607], [7.361, 1.048, 19.5], [1.987, 5.442, 16.133], [9.442, 1.095, 15.778], [7.908, 2.032, 15.804], [4.054, 9.995, 15.945], [6.122, 4.323, 14.833], [4.85, 3.97, 15.955], [0.244, 4.425, 12.355], [10.194, 5.466, 13.685], [7.342, 5.745, 14.802], [1.005, 4.965, 14.849], [8.263, 8.814, 13.662], [7.43, 6.211, 16.522], [6.003, 0.697, 17.455], [5.428, 8.638, 17.905], [3.967, 2.511, 15.636], [9.193, 9.006, 17.806], [5.692, 9.787, 16.418]]}, "run_times": ["melt and quench of 2 cells with the learned potential PET-MAD, 64 runs (166 atoms): 2,285 to 4,811 s each on 4 vCPUs (AMD EPYC, Intel Xeon).", "r²SCAN relaxation, 128 runs (166 atoms): 95 to 694 s each on 16 vCPUs (AMD EPYC, Intel Xeon).", "HSE06 single point, 4 runs (166 atoms): 393 to 558 s each on 16 vCPUs (AMD EPYC)."]}